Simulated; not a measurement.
{"formula": "YSc6Zr", "space_group": "P-6m2", "property": "a calculation that gave no result", "of": {"calculation": "magnetocrystalline anisotropy", "settings": {"functional": "r2SCAN", "self-consistent": false}}, "method": {"name": "magnetocrystalline anisotropy, for the crystal as relaxed in r²SCAN", "program": "dft"}, "notes": ["The remaining notes are on the crystal's structure and ground state.", "r²SCAN can give a metal moments that are too large, or that the real one lacks, and can choose the wrong order."], "structure": {"cell": {"a": 6.666, "c": 5.319}, "sites": [["Y", "1a", 0, 0, 0], ["Sc", "3j", 0.4988, 0.5012, 0], ["Sc", "3k", 0.8296, 0.1704, 0.5], ["Zr", "1d", "1/3", "2/3", 0.5]], "relaxed_in": "r²SCAN", "starting_structure": "a calculated one from the Alexandria database"}, "ground_state": {"method": "r²SCAN", "program": "dft", "energy_above_hull_meV_per_atom": 41, "magnetic_order": "ferromagnetic"}, "notes_on_the_results": {"notes": ["The anisotropy is not settled, since the spins' response to spin–orbit coupling could not be solved."]}, "run_times": {"this_calculation": ["r²SCAN single point with force-theorem magnetic anisotropy, stopped by an error (8 atoms, 252 k-points, spin-polarised): 33 s on 16 vCPUs (AMD EPYC)."]}}